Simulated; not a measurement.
{"formula": "YRhTeO6", "space_group": "P-31c", "property": "band gap under pressure", "method": {"name": "r²SCAN, from cells of slightly less and more volume with the shape and atoms relaxed, at 0 K", "program": "dft", "known_error": "In our tests of r²SCAN on nine mostly stiff crystals without moments, the gap's dE/d ln V was on average 1.0 eV from the measured one and its dE/dP 7 meV per GPa, though a soft crystal's error per GPa can be many times that."}, "notes": ["The slopes leave out spin–orbit coupling, which can change them.", "The remaining notes are on the crystal's structure and ground state.", "In our tests on compounds of Rh, Ir, Pd, Pt or Au with oxygen or a halogen, the gap in r²SCAN was typically 30 to 50% narrower than HSE06's, which may itself be too wide."], "values": {"gap_slope_with_pressure_meV_per_GPa": 19.4, "gap_slope_with_log_volume_eV": -3.05, "least_direct_gap_slope_with_log_volume_eV": -3.04, "hydrostatic_bulk_modulus_GPa": 157}, "structure": {"cell": {"a": 5.188, "c": 9.68}, "sites": [["Y", "2b", 0, 0, 0], ["Rh", "2c", "1/3", "2/3", 0.25], ["Te", "2d", "2/3", "1/3", 0.25], ["O", "12i", 0.0137, 0.3637, 0.6392]], "relaxed_in": "r²SCAN", "starting_structure": "a guess, made by putting other elements into another crystal's structure, and relaxing or resizing it with learned potentials"}, "ground_state": {"method": "r²SCAN", "program": "dft", "energy_above_hull_meV_per_atom": 0, "band_gap_eV": 2.6, "band_gap_with_spin_orbit_eV": 2.58, "magnetic_order": "none"}, "notes_on_the_results": {"notes": ["With 2% less and more volume (steps of 0.02 in ln V), and the shape and atoms relaxed, the pressure changes by +3.28 and −3.02 GPa, which is a bulk modulus of 157 GPa. Each 1% of volume changes a by 0.20% and c by 0.60%.", "The r²SCAN gap changes by +61 meV when squeezed and by −61 meV when stretched, so dE/d ln V is −3.05 eV and dE/dP is 19.4 meV per GPa.", "The least direct gap changes by +61 meV when squeezed and by −61 meV when stretched, so its dE/d ln V is −3.04 eV and its dE/dP is 19.3 meV per GPa."]}, "run_times": {"this_property": ["r²SCAN relaxation in a fixed cell, 5 runs (18 atoms, 196 k-points): from 8 s (1 step) to 12 s (2 steps) on 16 vCPUs (AMD EPYC), summing to 49 s.", "r²SCAN single point with band energies, 3 runs (18 atoms, 48 k-points, bands at 32 k-points): 12 s each on 4 vCPUs (AMD EPYC), summing to 36 s.", "Together these used 15 vCPU-minutes."]}}